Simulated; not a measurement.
{"formula": "Ca2MgSn3Te6", "space_group": "C2/m", "property": "band gap under pressure", "method": {"name": "r²SCAN+rVV10, from cells of slightly less and more volume with the shape and atoms relaxed, at 0 K", "program": "dft", "known_error": "In our tests of r²SCAN on nine mostly stiff crystals without moments, the gap's dE/d ln V was on average 1.0 eV from the measured one and its dE/dP 7 meV per GPa, though a soft crystal's error per GPa can be many times that."}, "notes": ["The slopes leave out spin–orbit coupling, which can change them.", "The remaining notes are on the crystal's structure and ground state.", "Without spin–orbit coupling, a narrow gap in r²SCAN+rVV10 of a compound of Sb, Te, Hg or Tl can be too wide as well as too narrow."], "values": {"gap_slope_with_pressure_meV_per_GPa": -93.4, "gap_slope_with_log_volume_eV": 4.06, "least_direct_gap_slope_with_log_volume_eV": 1.54, "hydrostatic_bulk_modulus_GPa": 43.4}, "structure": {"cell": {"a": 19.424, "b": 4.456, "c": 8.95, "beta": 103.52}, "sites": [["Ca", "4i", 0.3347, 0, 0.6676], ["Mg", "2a", 0, 0, 0], ["Sn", "2c", 0, 0, 0.5], ["Sn", "4i", 0.3343, 0, 0.164], ["Te", "4i", 0.1578, 0, 0.0803], ["Te", "4i", 0.1671, 0, 0.5829], ["Te", "4i", 0.4977, 0, 0.2364]], "relaxed_in": "r²SCAN+rVV10", "starting_structure": "a calculated one from the Alexandria database"}, "ground_state": {"method": "r²SCAN+rVV10", "program": "dft", "energy_above_hull_meV_per_atom": 62, "band_gap_eV": 0.64, "band_gap_with_spin_orbit_eV": 0.57, "magnetic_order": "none"}, "notes_on_the_results": {"notes": ["With 2% less and more volume (steps of 0.02 in ln V), and the shape and atoms relaxed, the pressure changes by +0.91 and −0.83 GPa, which is a bulk modulus of 43.4 GPa. Each 1% of volume changes a by 0.32%, b by 0.35% and c by 0.32%, and the angles too.", "The r²SCAN+rVV10 gap changes by −79 meV when squeezed and by +83 meV when stretched, so dE/d ln V is 4.06 eV and dE/dP is −93.4 meV per GPa.", "The least direct gap changes by −31 meV when squeezed and by +30 meV when stretched, so its dE/d ln V is 1.54 eV and its dE/dP is −35.4 meV per GPa."]}, "run_times": {"this_property": ["r²SCAN+rVV10 relaxation in a fixed cell, 7 runs (12 atoms, 120 k-points): from 16 s (3 steps) to 28 s (4 steps) on 16 vCPUs, summing to 2.5 min.", "r²SCAN+rVV10 single point with band energies, 3 runs (12 atoms, 80 k-points, bands at 36 k-points): 11 to 12 s each on 16 vCPUs (AMD EPYC), summing to 35 s.", "Together these used 50 vCPU-minutes."]}}